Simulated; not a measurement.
{"material": "amorphous SiO₂/largely crystalline HfO₂ with an oxide layer of 50% Lu and 50% Nb", "family": "dipole layers between amorphous silica and largely crystalline hafnia", "design": {"dopant": "Nb", "codopant": "Lu", "share": 50}, "added_cations_1e14_per_cm2": {"Lu": 3.63, "Nb": 3.63}, "method": "Learned potentials made this structure. NEP89 quenched the two films, and PET-MAD relaxed them, and then, with every mass set to 25 u, melted the middle of the stack at 5000 K, held it at 3200 K for 4.5 ps, cooled it to 1400 K in 9 ps and then to 100 K, and relaxed it. r²SCAN at 500 eV (PAW, Γ point, dipole correction) then relaxed it for up to 12 steps, towards 0.12 eV/Å. Atoms tagged 0 stayed where the potentials put them, and those tagged 2 moved as one body. The undoped stacks' and crystalline oxides' values were calculated beforehand in the DFT code, with the same PAW files. A threshold shift is the vacuum step of a blank, which is the same stack with a layer of HfO₂, less this stack's.", "check_against_measurements": "This method missed its check: for six elements, differences between mean shifts were 0.32 V off, where 0.25 was allowed and predicting no change gives 0.44. That supports a large change's direction, and not its size. The other quantities are unchecked. No measured shift was compared for Lu. No measured shift was compared for Nb.", "limits": "There is no silicon channel, gate metal or fixed charge, and the layer was put at the interface by hand. The potentials have no explicit long-range electrostatics. PET-MAD's energies favour large dipoles more than r²SCAN's do, so it probably exaggerates differences between layers. The slab's free faces can set its gap. The melt's height is fixed by an assumed volume for each oxide, which the added thickness mostly repeats.", "note": "This is one small glass. Its step scatters from glass to glass by 0.6 to 1.2 V, depending on the layer, so only the mean of many is a prediction. A state's shares are as the DFT code divides it among the atoms, and another division would give other shares.", "zero_of_the_shifts": "The blank only adds HfO₂ to HfO₂, which should shift nothing, yet its vacuum step lies 0.26 ± 0.05 V from that of the stack with no layer, for an unknown cause. So the zero of these shifts is unsure by about that much, and those from the blank were mostly more negative than the measured ones.", "threshold_shift_of_all_cells_V": {"mean": 0.104, "standard_error": 0.074, "cells": 128, "mean_from_the_stack_with_no_layer": 0.369}, "r2SCAN": {"vacuum_step_hafnia_less_silica_eV": -2.48, "slab_gap_eV": 2.512, "highest_filled_state_shares": {"O": 0.91, "Si": 0.03, "Hf": 0.0, "Lu": 0.06, "Nb": 0.0}, "lowest_empty_state_shares": {"O": 0.32, "Si": 0.0, "Hf": 0.05, "Lu": 0.0, "Nb": 0.63}, "threshold_shift_V": 0.888, "largest_force_left_eV_per_angstrom": 0.269, "dopants": {"Lu": {"effective_coordination_number": 4.41, "oxygen_bond_angstrom": 2.157, "share_of_its_oxygens_on_Si": 0.71, "share_of_its_oxygens_on_Hf": 0.24}, "Nb": {"effective_coordination_number": 4.34, "oxygen_bond_angstrom": 1.906, "share_of_its_oxygens_on_Si": 0.17, "share_of_its_oxygens_on_Hf": 0.67}}, "Si_O_Si_bridges": 41, "oxygens_on_one_Si": 14, "O_O_bonds": 0}, "structure_from_the_learned_potentials": {"cell_angstrom": [10.5, 10.5, 29.0], "elements": "O O O Si O Si O Si O O O Si Si O Si O Si O O Si O O O Si Si O O O Si Si O Si O Si O Si O Si O Si O O Si O Si O O O O Si O O O O O O O O O O Si O Si O Si O O O O O Si O O O O O Hf O Hf Hf Hf Hf O O O O Hf O O Hf O O Hf O O Hf O O Hf O O O Hf O O O O Hf O Hf Hf O O O Hf O Hf O Hf O Hf O O Hf O O O O O O O O O O Hf Hf O Hf O Hf O O Hf O O O O O Lu Nb Lu O Nb O Lu O O O O O O Lu Nb Nb O O O O", "tags": "000101100101110000010110110111000110101010011011010010101100001101010001111121112211212122222212221121112121221222111212111222212112112122122112111111111111111111111111", "positions_angstrom": [[5.747, 2.725, 7.422], [1.735, 3.892, 5.453], [0.318, 4.396, 7.6], [6.401, 2.961, 8.854], [6.294, 5.914, 7.282], [7.095, 4.401, 12.793], [1.997, 4.596, 12.411], [0.259, 4.372, 5.972], [9.318, 0.576, 5.192], [8.373, 5.223, 12.078], [5.131, 6.697, 5.186], [9.961, 0.625, 11.432], [0.852, 4.825, 9.116], [1.274, 6.42, 9.448], [8.843, 1.992, 5.852], [10.344, 5.91, 5.569], [7.461, 5.685, 8.384], [9.013, 8.357, 5.832], [1.593, 8.544, 7.556], [7.722, 9.2, 12.718], [6.5, 4.325, 5.231], [6.313, 9.846, 13.02], [1.457, 7.751, 11.855], [5.953, 2.95, 5.833], [2.253, 7.202, 10.509], [7.521, 7.848, 11.815], [3.918, 0.04, 8.418], [2.179, 3.974, 9.474], [9.694, 8.346, 14.947], [3.241, 8.89, 8.344], [9.634, 3.344, 5.362], [9.035, 6.769, 6.034], [1.346, 0.962, 8.224], [2.149, 4.684, 14.025], [6.861, 2.928, 12.204], [6.416, 5.857, 5.653], [3.544, 6.326, 10.84], [2.049, 9.017, 6.073], [6.777, 1.663, 9.802], [10.226, 0.905, 8.255], [7.173, 6.37, 9.801], [4.352, 7.884, 7.525], [3.193, 3.701, 6.181], [10.179, 4.487, 10.143], [7.278, 6.36, 11.393], [0.735, 9.336, 5.216], [2.89, 8.571, 9.856], [6.048, 5.51, 12.158], [9.304, 1.963, 7.421], [5.9, 2.234, 11.083], [8.743, 6.346, 7.606], [9.842, 10.011, 7.528], [0.524, 8.924, 14.148], [4.4, 3.028, 5.268], [8.715, 10.194, 11.932], [3.531, 5.275, 6.662], [5.332, 3.48, 10.043], [3.356, 3.65, 14.403], [7.236, 1.981, 5.517], [2.794, 10.474, 6.18], [9.833, 9.723, 5.928], [7.792, 6.409, 5.078], [1.472, 9.118, 12.761], [9.947, 2.079, 12.077], [3.943, 6.858, 6.289], [9.842, 0.805, 9.812], [7.516, 4.09, 8.701], [0.823, 10.31, 11.869], [2.828, 7.73, 5.475], [3.059, 2.506, 7.304], [2.815, 0.906, 7.533], [8.391, 8.592, 14.071], [2.168, 9.085, 16.394], [3.928, 5.088, 18.422], [2.101, 5.512, 20.08], [0.4, 8.078, 18.387], [0.422, 5.602, 23.491], [3.937, 10.292, 18.358], [0.419, 5.269, 16.059], [0.426, 1.365, 19.804], [2.173, 8.267, 22.387], [7.42, 5.603, 23.491], [7.515, 2.91, 18.433], [0.479, 0.167, 17.971], [7.422, 6.856, 21.908], [2.247, 6.067, 14.912], [9.171, 8.266, 22.39], [5.612, 2.707, 20.253], [7.419, 4.132, 22.104], [5.668, 3.016, 22.394], [0.42, 9.382, 22.104], [9.169, 4.455, 23.919], [7.422, 0.351, 23.497], [7.419, 1.605, 21.916], [4.739, 1.489, 15.143], [0.421, 0.35, 23.498], [5.675, 9.704, 23.919], [2.171, 4.453, 23.921], [2.159, 4.058, 18.648], [2.185, 2.708, 20.216], [7.424, 9.384, 22.1], [5.633, 8.003, 20.05], [7.337, 6.726, 19.745], [5.296, 9.038, 16.368], [5.666, 1.648, 23.87], [7.529, 8.02, 18.197], [2.169, 6.896, 23.859], [0.407, 6.692, 19.805], [5.671, 6.898, 23.861], [3.92, 5.603, 23.49], [5.601, 3.99, 18.717], [3.917, 4.13, 22.101], [9.169, 9.702, 23.922], [9.172, 1.646, 23.87], [2.214, 9.201, 18.505], [2.093, 0.197, 19.988], [5.811, 9.349, 18.212], [2.168, 1.643, 23.872], [9.158, 9.261, 18.403], [5.668, 4.457, 23.916], [3.934, 1.222, 19.797], [5.718, 5.464, 20.129], [3.914, 2.576, 18.171], [2.169, 3.013, 22.396], [0.42, 6.855, 21.906], [3.921, 6.856, 21.906], [2.173, 9.701, 23.917], [9.243, 0.176, 19.92], [9.173, 6.896, 23.863], [9.188, 2.725, 20.274], [2.201, 7.998, 20.248], [0.42, 1.603, 21.914], [7.068, 5.407, 18.003], [0.473, 5.352, 18.156], [9.169, 3.015, 22.395], [3.912, 6.601, 19.808], [3.918, 1.604, 21.914], [5.674, 8.267, 22.387], [7.485, 0.061, 18.102], [3.923, 0.35, 23.497], [3.925, 9.383, 22.103], [9.123, 7.957, 20.226], [7.466, 1.314, 19.779], [0.421, 4.13, 22.104], [0.269, 2.867, 18.382], [0.574, 4.212, 14.364], [9.656, 9.291, 16.29], [3.63, 7.668, 18.097], [10.341, 4.036, 12.118], [9.18, 3.958, 18.532], [4.574, 0.262, 13.419], [9.872, 6.823, 15.405], [0.829, 0.075, 15.981], [5.755, 0.249, 19.952], [3.5, 4.336, 10.918], [4.635, 1.599, 11.772], [2.307, 1.36, 16.195], [5.548, 3.776, 16.544], [2.104, 4.032, 16.642], [7.368, 4.356, 14.355], [0.012, 1.061, 14.834], [3.783, 7.704, 15.943], [3.647, 2.616, 16.04], [6.8, 5.052, 16.072], [2.922, 9.482, 13.372], [9.07, 5.413, 19.773], [9.054, 4.424, 16.642], [5.714, 6.359, 15.607]]}, "structure_after_r2SCAN": {"cell_angstrom": [10.5, 10.5, 29.0], "elements": "O O O Si O Si O Si O O O Si Si O Si O Si O O Si O O O Si Si O O O Si Si O Si O Si O Si O Si O Si O O Si O Si O O O O Si O O O O O O O O O O Si O Si O Si O O O O O Si O O O O O Hf O Hf Hf Hf Hf O O O O Hf O O Hf O O Hf O O Hf O O Hf O O O Hf O O O O Hf O Hf Hf O O O Hf O Hf O Hf O Hf O O Hf O O O O O O O O O O Hf Hf O Hf O Hf O O Hf O O O O O Lu Nb Lu O Nb O Lu O O O O O O Lu Nb Nb O O O O", "tags": "000101100101110000010110110111000110101010011011010010101100001101010001111121112211212122222212221121112121221222111212111222212112112122122112111111111111111111111111", "positions_angstrom": [[5.747, 2.725, 7.422], [1.735, 3.892, 5.453], [0.318, 4.396, 7.6], [6.325, 3.018, 8.885], [6.294, 5.914, 7.282], [6.807, 4.693, 12.731], [1.563, 4.891, 12.26], [0.259, 4.372, 5.972], [9.318, 0.576, 5.192], [8.113, 5.544, 12.102], [5.131, 6.697, 5.186], [9.907, 0.706, 11.397], [0.699, 4.901, 9.108], [1.245, 6.46, 9.365], [8.843, 1.992, 5.852], [10.344, 5.91, 5.569], [7.461, 5.685, 8.384], [9.013, 8.357, 5.832], [1.593, 8.544, 7.556], [7.46, 9.442, 12.548], [6.5, 4.325, 5.231], [6.164, 10.312, 12.848], [1.323, 7.822, 11.769], [5.953, 2.95, 5.833], [2.182, 7.201, 10.479], [7.079, 8.148, 11.612], [3.918, 0.04, 8.418], [1.87, 3.912, 9.647], [9.273, 8.542, 14.788], [3.246, 8.886, 8.338], [9.634, 3.344, 5.362], [9.035, 6.769, 6.034], [1.346, 0.962, 8.224], [1.664, 5.04, 13.861], [6.729, 3.192, 12.178], [6.416, 5.857, 5.653], [3.39, 6.253, 10.902], [2.049, 9.017, 6.073], [6.646, 1.753, 9.914], [10.226, 0.905, 8.255], [7.083, 6.453, 9.727], [4.352, 7.884, 7.525], [3.193, 3.701, 6.181], [9.873, 4.796, 10.005], [7.009, 6.608, 11.298], [0.735, 9.336, 5.216], [2.92, 8.531, 9.851], [5.774, 5.747, 12.025], [9.304, 1.963, 7.421], [5.733, 2.384, 11.144], [8.743, 6.346, 7.606], [9.842, 10.011, 7.528], [0.114, 8.997, 13.95], [4.4, 3.028, 5.268], [8.667, 10.266, 11.884], [3.531, 5.275, 6.662], [5.185, 3.576, 10.011], [2.912, 4.038, 14.232], [7.236, 1.981, 5.517], [2.794, 10.474, 6.18], [9.833, 9.723, 5.928], [7.792, 6.409, 5.078], [1.252, 9.134, 12.726], [9.896, 2.184, 11.967], [3.943, 6.858, 6.289], [9.803, 0.812, 9.79], [7.516, 4.09, 8.701], [0.788, 10.426, 11.873], [2.828, 7.73, 5.475], [3.059, 2.506, 7.304], [2.815, 0.906, 7.533], [7.96, 8.686, 13.9], [1.491, 9.386, 16.22], [3.282, 5.478, 18.203], [1.474, 5.85, 19.896], [-0.231, 8.484, 18.243], [-0.237, 5.892, 23.255], [3.26, 10.752, 18.001], [-0.238, 5.406, 15.9], [-0.222, 1.674, 19.565], [1.514, 8.556, 22.15], [6.762, 5.892, 23.255], [6.836, 3.239, 18.242], [-0.122, 0.582, 17.722], [6.763, 7.145, 21.671], [1.749, 6.418, 14.717], [8.512, 8.556, 22.153], [4.938, 3.004, 20.019], [6.76, 4.421, 21.867], [5.009, 3.305, 22.157], [-0.239, 9.671, 21.867], [8.51, 4.744, 23.682], [6.763, 0.64, 23.261], [6.76, 1.894, 21.679], [4.32, 1.899, 15.094], [-0.238, 0.639, 23.261], [5.017, 9.993, 23.682], [1.512, 4.742, 23.685], [1.538, 4.41, 18.471], [1.546, 3.02, 19.992], [6.765, 9.673, 21.864], [5.001, 8.319, 19.904], [6.67, 7.094, 19.518], [4.623, 9.602, 15.849], [5.007, 1.937, 23.634], [6.799, 8.375, 17.923], [1.51, 7.185, 23.623], [-0.226, 7.022, 19.571], [5.012, 7.188, 23.625], [3.261, 5.892, 23.253], [4.953, 4.345, 18.512], [3.258, 4.419, 21.865], [8.51, 9.991, 23.685], [8.514, 1.935, 23.634], [1.614, 9.537, 18.274], [1.46, 0.508, 19.759], [5.061, 9.717, 17.793], [1.509, 1.932, 23.636], [8.465, 9.572, 18.114], [5.009, 4.747, 23.679], [3.285, 1.563, 19.551], [5.084, 5.781, 19.918], [3.276, 2.955, 17.956], [1.51, 3.302, 22.16], [-0.238, 7.144, 21.67], [3.262, 7.145, 21.67], [1.514, 9.99, 23.68], [8.582, 0.488, 19.629], [8.514, 7.186, 23.627], [8.524, 3.01, 20.048], [1.614, 8.314, 19.988], [-0.238, 1.892, 21.678], [6.47, 5.758, 17.808], [-0.115, 5.709, 17.96], [8.51, 3.304, 22.159], [3.305, 6.978, 19.567], [3.259, 1.893, 21.678], [5.015, 8.556, 22.151], [6.812, 0.4, 17.797], [3.264, 0.64, 23.26], [3.266, 9.672, 21.867], [8.43, 8.276, 19.964], [6.789, 1.591, 19.512], [-0.238, 4.419, 21.868], [-0.366, 3.228, 18.21], [0.11, 4.481, 14.166], [9.118, 9.529, 16.085], [3.236, 8.167, 17.851], [9.997, 4.195, 11.942], [8.506, 4.268, 18.378], [4.384, 0.341, 13.658], [9.367, 7.04, 15.327], [0.238, 0.454, 15.785], [5.075, 0.531, 19.63], [3.256, 4.244, 11.04], [4.449, 1.881, 11.934], [1.729, 1.682, 15.737], [4.877, 4.224, 16.347], [1.495, 4.302, 16.45], [6.873, 4.734, 14.312], [-0.778, 1.226, 14.647], [3.058, 8.118, 15.464], [3.088, 2.974, 15.837], [6.129, 5.499, 15.896], [2.686, 9.369, 13.522], [8.433, 5.742, 19.573], [8.465, 4.624, 16.487], [5.061, 6.808, 15.396]]}, "run_times": ["melt and quench of 2 cells with the learned potential PET-MAD, 64 runs (168 atoms): 2,389 to 7,216 s each on 4 vCPUs (AMD EPYC, Intel Xeon).", "r²SCAN relaxation, 128 runs (168 atoms): 129 to 948 s each on 16 vCPUs (AMD EPYC, Intel Xeon).", "HSE06 single point, 4 runs (168 atoms): 418 to 875 s each on 16 vCPUs (AMD EPYC, Intel Xeon)."]}